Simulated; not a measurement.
{"formula": "K2Si4O9", "space_group": "P6_3/m", "property": "an error bar on a formation energy", "method": {"name": "BEEF-vdW's ensemble, starting from the crystal as relaxed in r²SCAN", "program": "VASP 6.6.1", "settings": {"compare": "elements"}, "run_in": "BEEF-vdW", "as_run": ["Energies in BEEF-vdW, by VASP. Each spread is one standard deviation over its ensemble of functionals, with the structures and densities held.", "The crystal was relaxed again in BEEF-vdW, and its volume grew by 4.1%."], "by_quantity": ["formation energy: BEEF-vdW, with its ensemble's spread"], "in_general": "The crystal, its elements and competing phases are relaxed in BEEF-vdW, which has an ensemble of variants (Wellendorff et al., 2012). All variants are GGAs with the same dispersion, so their spread misses shared errors. Of our 124 nonmagnetic compounds, 65% had a measured enthalpy within one spread. BEEF-vdW's formation enthalpies averaged 0.18 eV per atom too shallow for insulators, 0.12 for carbides, nitrides and borides, and about right for intermetallics. VASP gives the energies, their parts, forces and stresses, and ASE makes the ensemble's members from the parts. Our own scripts step the structures to their minima, take differences between phases, and work out the members' spread and shares."}, "notes": ["Energies in BEEF-vdW, by VASP. Each spread is one standard deviation over its ensemble of functionals, with the structures and densities held.", "It wasn't set against any competing phase."], "values": {"formation_energy_in_BEEF-vdW_in_eV_per_atom": -2.622, "spread_of_the_formation_energy_over_BEEF-vdW's_ensemble_in_eV_per_atom": 0.228}, "structure": {"cell": {"a": 6.615, "c": 9.532}, "sites": [["K", "4f", "1/3", "2/3", 0.0569], ["Si", "2b", 0, 0, 0], ["Si", "6h", 0.3652, 0.1307, 0.25], ["O", "6h", 0.4907, 0.4173, 0.25], ["O", "12i", 0.0212, 0.7896, 0.6061]], "relaxed_in": "r²SCAN", "starting_structure": "a measured one from the Crystallography Open Database"}, "notes_on_the_results": {"notes": ["The crystal was relaxed again in BEEF-vdW, and its volume grew by 4.1%.", "Formation energy: −2.622 eV per atom, with a spread of 0.228, from bcc K (space group Im-3m), Si (space group Fd-3m) and O₂ molecules."], "on_the_method": {"uncertainty_of_the_calculation": {"formation energy": "0.23 eV per atom"}}}, "run_times": {"this_calculation": ["VASP, BEEF-vdW single point, 2 runs (30 atoms): 33 s (18 k-points, light settings) and 64 s (75 k-points) on 32 vCPUs.", "The learned potential PET-OMat, finite-difference Hessian to precondition DFT's relaxation (30 atoms): 9 s on 4 vCPUs (Intel Xeon).", "VASP, BEEF-vdW relaxation (30 atoms, 18 k-points, 4 steps): 2.1 min on 32 vCPUs (Intel Xeon).", "VASP, BEEF-vdW single point with its error ensemble (30 atoms, 75 k-points): 66 s on 32 vCPUs (Intel Xeon).", "VASP, BEEF-vdW single point with its error ensemble, 3 runs: from 21 s (1 atom, 12×12×12 k-mesh) to 4.4 min (2 atoms, 1 k-point, spin-polarised) on 16 vCPUs, summing to 5.2 min.", "Together these used 3.9 vCPU-hours."]}}